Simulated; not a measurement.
{"formula": "Na2U2SiO8F2", "space_group": "I4_1/amd", "property": "elastic stiffness", "method": {"name": "r²SCAN, from the stresses under strains of about 1% with the atoms relaxed, at 0 K", "program": "dft", "known_error": "In our tests of r²SCAN on semiconductors and insulators without moments, the bulk modulus was typically 6% from the measured one (167 crystals), and the shear modulus 4%, mostly too high (57)."}, "notes": ["The constants are the independent ones, in Voigt's notation, with x along a and y in the plane of a and b.", "The first three moduli are a polycrystal's, as Hill's means of Reuss's and Voigt's bounds, and they give the sound speeds and the Debye temperature. The hydrostatic bulk modulus is a single crystal's, in the limit of zero pressure. The minimum conductivity is Cahill's estimate of what vibrations alone would carry in the same solid fully disordered, at high temperature, and isn't the crystal's.", "An elastically stable crystal can still have unstable vibrations.", "The values leave out spin–orbit coupling.", "The remaining notes are on the crystal's structure and ground state.", "Where empty 5f levels set the gap, that in r²SCAN can be far narrower than a hybrid functional's, and we haven't tested it against measurement.", "With spin–orbit coupling a gap in r²SCAN is usually too narrow, so it needn't be nearer the real one than the gap without."], "caution": "Some of these results are doubtful; see the notes after them.", "values": {"bulk_modulus_GPa": 77.7, "shear_modulus_GPa": 28.1, "young_modulus_GPa": 75.3, "poisson_ratio": 0.34, "elastically_stable": true, "elastic_constants_GPa": {"C11": 152, "C12": 22.0, "C13": 49.4, "C33": 158, "C44": 28.2, "C66": 7.5}, "density_g_per_cm3": 5.33, "hydrostatic_bulk_modulus_GPa": 77.2, "bulk_modulus_bounds_GPa": [77.2, 78.1], "shear_modulus_bounds_GPa": [20.8, 35.5], "universal_anisotropy_index": 3.5, "bulk_over_shear_modulus": 2.76, "young_moduli_along_x_y_z_GPa": [136, 136, 130], "linear_compressibilities_along_x_y_z_per_TPa": [4.81, 4.81, 3.33], "longitudinal_sound_speed_km_per_s": 4.65, "transverse_sound_speed_km_per_s": 2.3, "mean_sound_speed_km_per_s": 2.58, "debye_temperature_K": 312, "minimum_lattice_thermal_conductivity_W_per_m_K": 0.85}, "structure": {"origin_choice": 2, "cell": {"a": 6.96, "c": 18.433}, "sites": [["Na", "8c", 0, 0, 0], ["U", "8e", 0, 0.25, 0.2014], ["Si", "4b", 0, 0.25, 0.375], ["O", "16h", 0, 0.0108, 0.7971], ["O", "16h", 0, 0.0732, 0.4324], ["F", "8e", 0, 0.25, 0.0815]], "relaxed_in": "r²SCAN", "starting_structure": "a measured one from the Crystallography Open Database"}, "ground_state": {"method": "r²SCAN", "program": "dft", "energy_above_hull_meV_per_atom": 0, "magnetic_order": "none"}, "notes_on_the_results": {"notes": ["The crystal is so anisotropic that its polycrystal's shear modulus, and what follows from that, is only a rough guide."]}, "run_times": {"this_property": ["r²SCAN relaxation in a fixed cell for the elastic constants, 5 runs (30 atoms, 75 k-points): from 15 s (2 steps) to 38 s (6 steps) on 16 vCPUs (AMD EPYC), summing to 2.5 min."]}}